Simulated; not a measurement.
{"formula": "NaNiF4", "space_group": "P2_1/c", "property": "relaxed structure and formation energy", "method": {"name": "r²SCAN+U (U = 2.4 eV on Ni)", "program": "dft", "known_error": "On oxides and halides with a U in our tests, it missed measured formation enthalpies by 0.03 eV per atom and volumes by 1% on average. Its competing phases and elements may have used any of our builds. Put on one zero, their energies agreed within 0.13 meV per atom in nine of ten, but about one magnetic run in fifty ended in another state."}, "notes": ["A learned potential took the relaxation's first steps, and DFT finished it. No distortion of lower symmetry was looked for, except any that an order of spins or orbitals brings, so the crystal may be unstable against one.", "The hull is built from a list of measured and predicted phases of these elements, in the same method. Most of those were relaxed by a learned potential and then loosely by DFT, which in a few left the potential's cell as it was.", "The energies of the metals with a U, and of O₂, F₂ and Cl₂, each have a shift that is fitted to measured formation enthalpies.", "In our tests on fluorides of Cr and Co, the method favoured the metal's higher valence by about 0.2 eV per metal atom, which bears on the energy above the hull.", "A label such as F1 counts that element's sites, in the structure's order.", "The formation energy is relative to bcc Na, Ni's fitted energy and F₂'s fitted energy.", "In our tests on five chlorides and bromides, the gap in r²SCAN with a U was up to 1.5 eV too narrow. We have tested no fluoride, whose gap may be several eV too narrow.", "r²SCAN+U can choose the wrong magnetic order, or give one to a crystal that really has none."], "caution": "Some of these results are doubtful; see the notes after them.", "values": {"formation_energy_eV_per_atom": -2.302, "energy_above_hull_meV_per_atom": 14, "band_gap_eV": 1.54, "gap_is_direct": false, "least_direct_gap_eV": 1.59, "density_g_per_cm3": 3.66, "volume_Å3_per_atom": 11.91, "magnetic_order": "ferromagnetic", "kind_of_order_is_decided_in_this_method": false, "net_moment_μB_per_formula_unit": 1.0, "dimensions_of_bonding": 3, "is_polar": false, "nearest_neighbours_Å": {"Ni–F": 1.78, "Na–F": 2.21}, "neighbours": {"Na": "6 F (2 at 2.21, 2 at 2.25 and 2 at 2.38 Å) [NaF₆ octahedron, angles 68 to 112°]", "Ni": "6 F (2 at 1.78, 2 at 1.84 and 2 at 2.05 Å) [NiF₆ octahedron, uneven bonds, angles 84 to 96°]", "F1": "1 Ni at 1.78 Å and 2 Na at 2.21 and 2.25 Å", "F2": "2 Ni at 1.84 and 2.05 Å (140° apart) and 1 Na at 2.38 Å"}, "shortest_distances_of_other_pairs_Å": {"Na–Ni": 3.32, "Na–Na": 3.65, "Ni–Ni": 3.65}, "lowest_mixture_of_other_formulas": [{"formula": "Na2NiF6", "space_group": "P321", "share_of_atoms": 0.75, "formation_energy_eV_per_atom": -2.318, "structure_is_by_analogy": true}, {"formula": "NiF2", "space_group": "P4_2/mnm", "share_of_atoms": 0.25, "formation_energy_eV_per_atom": -2.309, "structure_is_from": "the Materials Project"}], "energy_above_that_mixture_meV_per_atom": 14}, "structure": {"cell": {"a": 5.648, "b": 4.817, "c": 5.487, "beta": 106.75}, "sites": [["Na", "2a", 0, 0, 0], ["Ni", "2d", 0.5, 0, 0.5], ["F", "4e", 0.1934, 0.136, 0.4011], ["F", "4e", 0.3895, 0.7218, 0.6681]], "relaxed_in": "r²SCAN+U (U = 2.4 eV on Ni)", "before_relaxation": {"source": "a calculated one, made by putting other elements into a structure from the Materials Project or the Crystallography Open Database and relaxing it with the learned potential PET-OMat", "space_group": "P2_1/c", "cell": {"a": 5.768, "b": 4.858, "c": 5.626, "beta": 106.91}, "sites": [["Na", "2a", 0, 0, 0], ["Ni", "2d", 0.5, 0, 0.5], ["F", "4e", 0.1989, 0.1443, 0.3929], ["F", "4e", 0.383, 0.7371, 0.6758]]}}, "notes_on_the_results": {"notes": ["Through its 6 F, Na shares edges with 2 Ni, and corners with 4 Na (Na–F–Na 110°) and 4 Ni. Through its 6 F, Ni shares edges with 2 Na, and corners with 4 Na and 4 Ni (Ni–F–Ni 140°).", "Another structure of this formula, one built by analogy with a form of NaFeF₄, in space group P2_1/c too but with its atoms arranged differently, lies 24 meV per atom above the crystal.", "The magnetic order is undecided, since the lowest states are too close to rank with confidence.", "Occupations of the d shells' natural orbitals, out of 1 for each spin, with U = 2.4 eV on Ni: Ni, majority 1.00 × 3, 0.98, 0.51 and minority 1.00 × 3, 0.30, 0.16.", "The electrons with a U may settle in several states, and this is the lowest that a search found in this cell.", "The band gap is indirect, from Γ to a point near k = (0.24, 0.02, −0.29). Both edges of the gap belong to the majority spin. The least direct gap within one spin lies at Γ. Here k is in the reciprocal axes of the conventional cell."]}, "run_times": {"relaxation_and_ground_state": ["r²SCAN+U single point, 19 runs: from 6 s (12 atoms, 36 k-points, spin-polarised, light settings) to 23 s (24 atoms, 18 k-points, spin-polarised, light settings) on 4 vCPUs, summing to 4.6 min.", "r²SCAN+U single point, 5 runs (spin-polarised): from 7 s (12 atoms, 288 k-points) to 15 s (48 atoms, 12 k-points, light settings) on 16 vCPUs, summing to 54 s.", "r²SCAN+U search for the lowest filling of the orbitals, 3 runs (12 atoms, 3×3×3 k-mesh, spin-polarised, light settings): 17 to 69 s each on 4 vCPUs (Intel Xeon), summing to 2.4 min.", "r²SCAN+U relaxation (12 atoms, 64 k-points, spin-polarised, 7 steps): 13 s on 16 vCPUs (Intel Xeon).", "r²SCAN+U single point with band energies, 2 runs (12 atoms, 288 k-points, spin-polarised): 7 s (bands at 15 k-points) and 11 s (bands at 152 k-points) on 16 vCPUs (AMD EPYC).", "Together these used 51 vCPU-minutes."]}}